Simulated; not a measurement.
{"formula": "Y2ScPt9", "space_group": "P4/mmm", "property": "electric field gradients and quadrupole couplings", "method": {"name": "r²SCAN", "program": "dft", "known_error": "These runs use's own PAW data, which differ from the ground state's."}, "notes": ["The gradients are for atoms at rest. Vzz is the tensor's principal value of largest size. A coupling is the size of eQVzz/h, for the isotope's tabulated quadrupole moment Q (Stone, IAEA, INDC(NDS)-0833, 2021). A site's number counts its element's sites in the structure's order.", "Spin–orbit coupling is left out, which can move the gradients at and beside Pt. In our tests it moved some heavy elements' by next to nothing, and Bi's in Bi₂Se₃ by over half."], "caution": "Some of these results are doubtful; see the notes after them.", "values": {"sites": {"Y": {"Vzz_1e21_V_per_m2": 0.14, "asymmetry": 0.0}, "Sc": {"Vzz_1e21_V_per_m2": -0.34, "asymmetry": 0.0, "isotope": "45Sc", "quadrupole_coupling_size_MHz": 1.79, "highest_NQR_line_MHz": 0.383}, "Pt1": {"Vzz_1e21_V_per_m2": -3.89, "asymmetry": 0.0, "Vzz_axis": "along c"}, "Pt2": {"Vzz_1e21_V_per_m2": -9.7, "asymmetry": 0.18, "Vzz_axis": "at right angles to c"}, "Pt3": {"Vzz_1e21_V_per_m2": -11.5, "asymmetry": 0.0, "Vzz_axis": "along c"}, "Pt4": {"Vzz_1e21_V_per_m2": -8.33, "asymmetry": 0.03, "Vzz_axis": "at right angles to c"}}}, "structure": {"cell": {"a": 4.059, "c": 12.168}, "sites": [["Y", "2g", 0, 0, 0.3304], ["Sc", "1a", 0, 0, 0], ["Pt", "1c", 0.5, 0.5, 0], ["Pt", "2e", 0, 0.5, 0.5], ["Pt", "2h", 0.5, 0.5, 0.3296], ["Pt", "4i", 0, 0.5, 0.1586]], "relaxed_in": "r²SCAN", "starting_structure": "a calculated one from the Alexandria database"}, "ground_state": {"method": "r²SCAN", "program": "dft", "energy_above_hull_meV_per_atom": 5, "magnetic_order": "none"}, "notes_on_the_results": {"notes": ["At Pt1, a coarser mesh of k-points changes the gradient by 6%.", "By Löwdin's projections in the DFT code, Pt2's d orbitals hold 9.01 electrons, and dxy + dx²−y² − (dxz + dyz)/2 − dz² is +0.06, with z along the axis of Vzz; Pt3's d orbitals hold 9.02 electrons, and dxy + dx²−y² − (dxz + dyz)/2 − dz² is +0.06, with z along the axis of Vzz; Pt4's d orbitals hold 9.00 electrons, and dxy + dx²−y² − (dxz + dyz)/2 − dz² is +0.07, with z along the axis of Vzz. These counts move charge from anions to cations, so they compare only between sites with like neighbours, and to about 0.03 electron. A positive imbalance makes Vzz more positive, but uneven p orbitals, which aren't counted, often outweigh it.", "The gradient at Pt1, Pt2, Pt3 and Pt4 is what is left of large parts that cancel.", "At Y and Sc, a coarser mesh of k-points may change the gradient by up to a quarter, or by 0.04 × 10²¹ V/m² where it is small.", "We haven't compared a gradient at Pt1, Pt2, Pt3 and Pt4 with measurement, so the known error doesn't cover it."]}, "run_times": {"this_property": ["r²SCAN single point with electric field gradients (12 atoms, 968 k-points): 59 s on 4 vCPUs (Intel Xeon).", "r²SCAN single point with electric field gradients on a coarser k-mesh as a check (12 atoms, 432 k-points): 25 s on 4 vCPUs (Intel Xeon).", "r²SCAN single point (12 atoms, 432 k-points): 35 s on 4 vCPUs (AMD EPYC).", "Together these used 7.9 vCPU-minutes."]}}